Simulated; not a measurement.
{"formula": "TlCr(SO4)2", "space_group": "P-3", "property": "electric field gradients and quadrupole couplings", "method": {"name": "r²SCAN+U (U = 1 eV on Cr)", "program": "dft", "known_error": "In our tests on 74 crystals, none a known magnet or with a U, 83 quadrupole couplings lay typically 10% from the measured ones, but small ones can be far off, and in four salts with nearly degenerate d orbitals Fe's Mössbauer splittings were mostly 1.6 to 3 times too large."}, "notes": ["The gradients are for atoms at rest. Vzz is the tensor's principal value of largest size. A coupling is the size of eQVzz/h, for the isotope's tabulated quadrupole moment Q (Stone, IAEA, INDC(NDS)-0833, 2021). A site's number counts its element's sites in the structure's order.", "Spin–orbit coupling is left out, which can move the gradients at and beside Tl. In our tests it moved some heavy elements' by next to nothing, and Bi's in Bi₂Se₃ by over half.", "We haven't compared a gradient at Tl with measurement, so the known error doesn't cover it.", "The gradients are those of the magnetic state, whose order, uneven filling of the orbitals or slight distortion can give a site a gradient or an asymmetry that the structure's symmetry forbids. Where it makes a site's atoms differ, the largest is given. An NQR line leaves out the hyperfine field of that order, which would split it.", "The remaining notes are on the crystal's structure and ground state.", "In our tests on oxides, the gap in r²SCAN with a U missed measured ones by 0.5 eV on average, and was about as often too wide as too narrow.", "r²SCAN+U can choose the wrong magnetic order, or give one to a crystal that really has none."], "caution": "The crystal's structure or ground state is in some doubt; see the notes after the results.", "structure": {"cell": {"a": 4.792, "c": 8.39}, "sites": [["Tl", "1a", 0, 0, 0], ["Cr", "1b", 0, 0, 0.5], ["S", "2d", "1/3", "2/3", 0.3005], ["O", "2d", "1/3", "2/3", 0.127], ["O", "6g", 0.0612, 0.3572, 0.3595]], "relaxed_in": "r²SCAN+U (U = 1 eV on Cr)", "starting_structure": "a calculated one from the Open Quantum Materials Database"}, "values": {"sites": {"Tl": {"Vzz_1e21_V_per_m2": 6.3, "asymmetry": 0.0}, "Cr": {"Vzz_1e21_V_per_m2": -0.81, "asymmetry": 0.0, "isotope": "53Cr", "quadrupole_coupling_size_MHz": 2.95, "highest_NQR_line_MHz": 1.48}, "S": {"Vzz_1e21_V_per_m2": -2.97, "asymmetry": 0.0, "isotope": "33S", "quadrupole_coupling_size_MHz": 4.98, "highest_NQR_line_MHz": 2.49}, "O1": {"Vzz_1e21_V_per_m2": 12.7, "asymmetry": 0.0, "Vzz_axis": "along c (towards a neighbouring S)", "isotope": "17O", "quadrupole_coupling_size_MHz": 7.89, "highest_NQR_line_MHz": 2.37}, "O2": {"Vzz_1e21_V_per_m2": 14.6, "asymmetry": 0.22, "Vzz_axis": "towards a neighbouring S", "isotope": "17O", "quadrupole_coupling_size_MHz": 9.04, "highest_NQR_line_MHz": 2.68}}}, "ground_state": {"method": "r²SCAN+U", "program": "dft", "energy_above_hull_meV_per_atom": 0, "magnetic_order": "ferromagnetic", "kind_of_order_is_decided_in_this_method": false}, "notes_on_the_results": {"notes": ["By Löwdin's projections, O1's p orbital along the axis of Vzz holds 1.44 electrons, and the two across it 1.75 each on average; O2's p orbital along the axis of Vzz holds 1.44 electrons, and the two across it 1.79 each on average. These counts move charge from anions to cations, so they compare only between sites with like neighbours, and to about 0.03 electron. In our tests such counts followed large changes of a gradient, but not always those of about 10%.", "The remaining notes are on the crystal's structure and ground state.", "The magnetic order is undecided, since the lowest states are too close to rank with confidence."]}, "run_times": {"this_property": ["r²SCAN+U single point with electric field gradients (12 atoms, 8×8×8 k-mesh, spin-polarised): 36 s on 16 vCPUs (Intel Xeon).", "r²SCAN+U single point (12 atoms, 8×8×8 k-mesh, spin-polarised): 31 s on 16 vCPUs (Intel Xeon).", "Together these used 18 vCPU-minutes."]}}